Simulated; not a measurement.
{"formula": "Mg3Ni2CuIn3", "space_group": "P-62m", "property": "orbital make-up of the electronic states", "method": {"name": "r²SCAN, with Löwdin's projections of the states", "program": "our DFT code", "known_error": "In our tests on 61 crystals, our DFT code and VASP agreed within 0.05 eV on a centre and 1 point on a share nine times in ten, but another choice of orbitals often changes a share by 10 to 60% of itself, and typically moves a centre by 0.1 eV, or by 0.3 for an early metal's d and 0.7 for a metal's p."}, "notes": ["Our DFT code projects the states on free atoms' orbitals, made orthogonal by Löwdin's method, and our own script averages over energy, so counts and shares are approximate.", "A shell's centre is the mean energy of the middle 80% of its filled states, over all its element's atoms, and its marks are the means around their 10% and 90% points. Its count includes its share of the bonds, so a formally empty shell has one too.", "Energies are from the Fermi level, and states are counted down to −12 eV, or −17 for In 5s and In 5p. A shell may have gaps between its marks, so its centre is a mean and needn't be a level. Weight in a distant band can pull a mark far out, and the centre too.", "Densities of states are of both spins, and are converged to about 5%, except beside narrow peaks and in dips. Those at the Fermi level are averaged over about 0.1 eV, so beside a steep edge they take in its tail.", "The rest of the states lies in shells that aren't named, such as most elements' outer s, or in no orbital, as between the atoms. Most metals' empty p shells aren't projected on, so their neighbours' counts and shares take in part of that weight.", "These states are calculated without spin–orbit coupling, which would split In 5p."], "values": {"filled_shells": {"Ni 3d": {"electrons_per_atom": 9.0, "centre_eV": -1.56, "lower_mark_eV": -2.4, "upper_mark_eV": -0.8}, "Cu 3d": {"electrons_per_atom": 9.8, "centre_eV": -3.51, "lower_mark_eV": -4.0, "upper_mark_eV": -2.9}, "In 5s": {"electrons_per_atom": 1.4, "centre_eV": -5.97, "lower_mark_eV": -8.6, "upper_mark_eV": -2.1}, "In 5p": {"electrons_per_atom": 2.9, "centre_eV": -3.23, "lower_mark_eV": -6.8, "upper_mark_eV": -0.7}}, "states_at_the_fermi_level_per_eV_per_atom": 0.27, "mean_states_per_eV_per_atom_in_ranges_from_the_fermi_level": {"−1.5 to 0 eV": 0.86, "−0.3 to 0 eV": 0.33, "0 to 0.3 eV": 0.24, "0 to 1.5 eV": 0.29}, "shares_at_the_fermi_level_percent": {"In 5p": 42, "Ni 3d": 28, "In 5s": 6, "Cu 3d": 1, "the rest": 23}, "states_at_the_fermi_level_per_eV_per_atom_of_its_element": {"Ni 3d": 0.34, "Cu 3d": 0.036, "In 5s": 0.046, "In 5p": 0.34}}, "structure": {"cell": {"a": 7.439, "c": 3.183}, "sites": [["Mg", "3f", 0.2772, 0, 0], ["Ni", "2c", "1/3", "2/3", 0], ["Cu", "1b", 0, 0, 0.5], ["In", "3g", 0.6154, 0, 0.5]], "relaxed_in": "r²SCAN", "starting_structure": "a calculated one from the Alexandria database"}, "ground_state": {"method": "r²SCAN", "program": "our DFT code", "energy_above_hull_meV_per_atom": 85, "magnetic_order": "none"}, "notes_on_the_results": {"notes": ["Within 1.5 eV of the Fermi level the density of states, per eV and atom and averaged over about 0.1 eV, is highest (1.77) at −1.45 eV. It stays above half of that from −2.18 to −1.02 eV, which reaches beyond those 1.5 eV. Within 1.5 eV of the Fermi level it is lowest (0.24) at +0.20 eV."]}, "run_times": {"this_property": ["Our DFT code, r²SCAN single point with density of states (9 atoms, 396 k-points, 2,100-point k-mesh for the density of states): 2.7 min on 4 vCPUs (Intel Xeon)."]}}